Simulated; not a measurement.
{"formula": "MnTi5S10", "space_group": "P-3m1", "property": "relaxed structure and formation energy", "method": {"name": "r²SCAN+rVV10", "program": "dft", "known_error": "On layered crystals in our tests, it missed measured formation enthalpies by 0.08 eV per atom and volumes by 1.9% on average. Its competing phases and elements may have used any of our builds. Put on one zero, their energies agreed within 0.13 meV per atom in nine of ten, but about one magnetic run in fifty ended in another state."}, "notes": ["The hull is built from a list of measured and predicted phases of these elements, in the same method. Most of those were relaxed by a learned potential and then loosely by DFT, which in a few left the potential's cell as it was.", "In our tests the cohesive energies of 22 transition metals missed by 0.4 eV per atom on average, and a compound carries its elements' errors in proportion.", "The states at the Fermi level are averaged over about 0.1 eV.", "A label such as Ti1 counts that element's sites, in the structure's order.", "Our list of phases has no other structure of this formula, so none was compared.", "Without a U, r²SCAN+rVV10 can turn an insulating sulfide or selenide with moments into a metal, as r²SCAN did GaV₄S₈ in our tests, though most such metals had no gap in HSE06 either.", "r²SCAN+rVV10 can give a metal moments that are too large, or that the real one lacks, and can choose the wrong order."], "caution": "Some of these results are doubtful; see the notes after them.", "structure": {"cell": {"a": 3.44, "c": 28.86}, "sites": [["Mn", "1a", 0, 0, 0], ["Ti", "1b", 0, 0, 0.5], ["Ti", "2c", 0, 0, 0.1065], ["Ti", "2c", 0, 0, 0.3022], ["S", "2d", "1/3", "2/3", 0.0526], ["S", "2d", "1/3", "2/3", 0.2537], ["S", "2d", "1/3", "2/3", 0.4517], ["S", "2d", "1/3", "2/3", 0.6496], ["S", "2d", "1/3", "2/3", 0.8473]], "relaxed_in": "r²SCAN+rVV10", "before_relaxation": {"source": "a calculated one from the Materials Project", "space_group": "P-3m1", "cell": {"a": 3.434, "c": 29.96}, "sites": [["Mn", "1a", 0, 0, 0], ["Ti", "1b", 0, 0, 0.5], ["Ti", "2c", 0, 0, 0.1019], ["Ti", "2c", 0, 0, 0.3002], ["S", "2d", "1/3", "2/3", 0.0498], ["S", "2d", "1/3", "2/3", 0.2529], ["S", "2d", "1/3", "2/3", 0.4528], ["S", "2d", "1/3", "2/3", 0.6528], ["S", "2d", "1/3", "2/3", 0.8523]]}}, "values": {"formation_energy_eV_per_atom": -1.471, "energy_above_hull_meV_per_atom": 59, "cohesive_energy_eV_per_atom": 5.15, "band_gap_eV": 0.0, "states_at_fermi_level_per_eV_per_atom": 0.22, "unenhanced_sommerfeld_coefficient_mJ_per_K2_per_mol_of_atoms": 0.53, "density_g_per_cm3": 3.45, "volume_Å3_per_atom": 18.49, "magnetic_order": "ferrimagnetic", "kind_of_order_is_decided_in_this_method": false, "net_moment_μB_per_formula_unit": 3.1, "dimensions_of_bonding": 2, "is_polar": false, "nearest_neighbours_Å": {"Ti–S": 2.39, "Mn–S": 2.5}, "neighbours": {"Mn": "6 S at 2.50 Å and 2 Ti at 3.07 Å [MnS₆ octahedron, angles 87 to 93°]", "Ti1 and Ti3": "6 S at 2.42 to 2.43 Å [TiS₆ octahedron]", "Ti2": "6 S (3 at 2.39 and 3 at 2.52 Å) and 1 Mn at 3.07 Å [TiS₆ octahedron]", "S1": "3 Mn at 2.50 Å and 3 Ti at 2.52 Å", "S2, S3 and S4": "3 Ti at 2.42 to 2.43 Å", "S5": "3 Ti at 2.39 Å"}, "shortest_distances_of_other_pairs_Å": {"Mn–Mn": 3.44, "Ti–Ti": 3.44}, "lowest_mixture_of_other_formulas": [{"formula": "MnTi4S8", "space_group": "C2/m", "share_of_atoms": 0.812, "formation_energy_eV_per_atom": -1.534, "structure_is_by_analogy": true}, {"formula": "TiS2", "space_group": "P-3m1", "share_of_atoms": 0.188, "formation_energy_eV_per_atom": -1.515, "structure_is_from": "the Materials Project"}], "energy_above_that_mixture_meV_per_atom": 59}, "notes_on_the_results": {"notes": ["DFT reaches this structure both by itself and after a learned potential has taken the relaxation's first steps. No distortion of lower symmetry was looked for, except any that an order of spins or orbitals brings, so the crystal may be unstable against one.", "Through its 6 S, Mn shares faces with 2 Ti, edges with 6 Mn, and corners with 12 Ti. Through their 6 S, Ti1 and Ti3 each share edges with 6 Ti. Through its 6 S, Ti2 shares a face with 1 Mn, edges with 6 Ti, and corners with 6 Mn.", "The strongest bonds, judged by their lengths, form layers, and the shortest contact between those is S–S at 3.53 Å.", "The formation energy is relative to antiferromagnetic δ-Mn (lower in r²SCAN+rVV10 than its usual form), ω-Ti (lower in r²SCAN+rVV10 than its usual form) and orthorhombic S₈.", "The magnetic order is undecided, since the lowest states are too close to rank with confidence."]}, "run_times": {"relaxation_and_ground_state": ["The learned potential PET-OMat, first guess at the structure, which DFT may not use (16 atoms): 12 s on 4 vCPUs (AMD EPYC).", "r²SCAN+rVV10 single point, 2 runs (16 atoms, 49 k-points, spin-polarised): 67 s to 5.9 min each on 4 vCPUs (AMD EPYC).", "r²SCAN+rVV10 single point (16 atoms, 225 k-points, spin-polarised, light settings): 44 s on 16 vCPUs (AMD EPYC).", "r²SCAN+rVV10 relaxation, 6 runs (spin-polarised): from 13 s (16 atoms, 144 k-points, 2 steps) to 93 s (32 atoms, 441 k-points, 3 steps) on 16 vCPUs (AMD EPYC), summing to 3.8 min.", "r²SCAN+rVV10 single point, 13 runs (spin-polarised, light settings): from 9 s (16 atoms, 225 k-points) to 2.5 min (64 atoms, 144 k-points) on 16 vCPUs, summing to 8.4 min.", "r²SCAN+rVV10 single point (16 atoms, 81 k-points, spin-polarised, light settings): 14 s on 4 vCPUs (AMD EPYC).", "r²SCAN+rVV10 single point with band energies, 4 runs (16 atoms, 882 k-points, spin-polarised): from 29 s (bands at 6 k-points) to 44 s (bands at 107 k-points) on 16 vCPUs (AMD EPYC), summing to 2.2 min.", "Together these used 4.6 vCPU-hours."]}}